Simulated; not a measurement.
{"step": "CH3N* → CH3* + N*", "face": "Al₃Ti(110)", "about": "Part of a network of reactions for the thermal atomic layer deposition of Al3Ti on itself. The slab was cut from the crystal at rev-vdW-DF2's lattice (a = 3.833, c = 8.610 Å), and is 8.1 Å thick, with its lowest 57% of atoms held and Al outermost. In rev-vdW-DF2 it had the lowest surface energy of 23 endings of 9 low-index faces that aren't polar, each in its smallest cell, at chemical potentials midway between those of the film's equilibria with its two neighbouring solids. In rev-vdW-DF2's tests of this slab with Cl, CO and an adatom, a finer k-mesh than the energies' moved an energy of adsorption by up to 0.03 eV (1.9%), a wider cell (where the site was the same) by 0.007 eV (0.5%), and more held layers by 0.07 eV (4.5%), where the percentages are of those energies' mean size.", "method": "Plane-wave PAW DFT in our DFT code. rev-vdW-DF2 made the structures and vibrations, from starts that learned potentials proposed, and r²SCAN+rVV10, optB88-vdW and RPBE are single points on those structures. optB88-vdW is close kin to rev-vdW-DF2, so their agreement shows little, and RPBE has no dispersion, so it binds large fragments too weakly. A star marks what is adsorbed. Each fragment is alone in its cell on a clean face, where a film that grows is crowded and rough. Energies are electronic, with no zero-point energy unless they say so. The slab is Al66Ti18, with its lowest 48 atoms held, in a cell of 1.40 nm² by 25 Å, with a dipole correction. Its k-mesh is 2×2 shifted for structures and 3×3 shifted for energies, which are extrapolated from a Gaussian smearing of 0.2 eV. Each energy had a search for lower electronic states. rev-vdW-DF2's also tested for a magnet, and the other methods have spin only where it found one. Wavenumbers are with the slab held still, so by the reduced mass the stretch of a bond to one of its atoms is too low, by up to about half where that atom is much the lighter. Reactants and products are each at their lowest found, and apart, from runs that aren't among those timed here. Atoms count as bonded within 1.22 times the sum of their covalent radii plus 0.1 Å, and hollows of different stacking aren't told apart.", "search": "The learned potential PET-MAD began 18 scans and 40 guesses with the bonds half made, and refined the lowest, which it also tried at 24 other places. Another learned potential climbed from 32 copies of the lowest tops. DFT tried 2 of the lowest paths, and a lower one may exist. Moves between sites and conformers are taken to be faster than the step. One calculator jumped between all these structures, which is the likely cause of any warning on its trajectory's energy.", "known_errors": ["Against 15 barriers of small molecules on Ru, Rh, Ir and NiAl, derived from measurements (three are those of functionals that match molecular beams, one of them RPBE), the mean absolute error was 0.41 eV (46% of the mean size) in rev-vdW-DF2, 0.50 (55%) in r²SCAN+rVV10, 0.35 (39%) in optB88-vdW and 0.16 (18%) in RPBE. On average rev-vdW-DF2 put the 7 from the gas 0.56 eV (77%) too low, the 5 splittings on the surface 0.29 eV (31%) too low and the 3 recombinations 0.28 eV (22%) too high. In rev-vdW-DF2, 29 differences between them of over 0.2 eV (0.87 on average) were 58% off, and 86% had the right sign. So rev-vdW-DF2 missed our pass mark (0.2 eV and 25%, with differences under 50% off and 85% right in sign). RPBE met it. Trends between faces are barely tested. No measured case had a halogen, a precursor or a large ligand, or was on Mo or a silicide.", "A random 162 steps were searched again on PET-MAD alone, about three times as hard and from another seed. In rev-vdW-DF2 its top was over 0.1 eV lower (about 14% of a typical barrier) in 24, and that much higher in 11. Only 10 of the lower ones were converged saddles that lead to the products, and those were at most 0.5 eV lower.", "As a test of the program alone, VASP made r²SCAN+rVV10 single points on the same structures for 1099 steps of smaller fragments without spin. Its barriers differed from our DFT code's by a mean 0.004 eV (0.6% of their mean size), and by at most 0.03."], "outcome": "The top is a saddle that was converged on DFT's forces, with a negative curvature along its mode. DFT relaxations from its two sides gave the structures before and after it. Those could stop at 0.05 eV/Å, so either may be a shelf and no true minimum.", "top_above_the_reactants_eV": {"rev-vdW-DF2": 1.82, "r²SCAN+rVV10": 1.95, "optB88-vdW": 1.78, "RPBE": 1.82, "range": "0.17 eV, 9% of their mean size (0.17 eV without RPBE)"}, "reaction_energy_eV": {"rev-vdW-DF2": 0.15, "r²SCAN+rVV10": 0.19, "optB88-vdW": 0.05, "RPBE": 0.06, "range": "0.14 eV, 124% of their mean size (0.14 eV without RPBE)", "signs": "agree"}, "rates": {"about": "By transition-state theory, at kT/h over the highest in free energy of the top and the two sides, with no tunnelling, diffusion or count of equivalent paths. Where two fragments meet, a constant is per site, and is to be multiplied by both coverages. The adsorbate's atoms vibrate harmonically on a rigid slab, with imaginary modes and those under 50 cm⁻¹ raised to that, which understates the entropy of what is loosely bound.", "°C": [200, 300, 400], "forward": {"rev-vdW-DF2_zero_point_change_to_the_top_eV": -0.12, "rev-vdW-DF2_prefactor_over_the_top_at_300_°C_per_s": "1.8e+13", "log10_rate_constant_per_s": {"rev-vdW-DF2": [-4.9, -1.7, 0.6], "r²SCAN+rVV10": [-6.3, -2.8, -0.4], "optB88-vdW": [-4.6, -1.4, 0.9], "RPBE": [-4.9, -1.6, 0.7], "range": [1.7, 1.4, 1.3], "range_without_RPBE": [1.7, 1.4, 1.3]}}, "backward": {"rev-vdW-DF2_zero_point_change_to_the_top_eV": -0.02, "rev-vdW-DF2_prefactor_over_the_top_at_300_°C_per_s": "1.4e+12", "log10_rate_constant_per_s": {"rev-vdW-DF2": [-5.5, -2.4, -0.2], "r²SCAN+rVV10": [-6.4, -3.2, -0.9], "optB88-vdW": [-6.1, -2.9, -0.7], "RPBE": [-6.4, -3.2, -0.9], "range": [0.9, 0.8, 0.7], "range_without_RPBE": [0.9, 0.8, 0.7]}}}, "in_rev-vdW-DF2": {"apart": {"CH3N*": "N to 2 Al and 1 Ti", "CH3*": "C to 1 Al", "N*": "N to 2 Al and 1 Ti"}, "along_the_path": {"before": {"eV_against_the_top_on_the_structures_mesh": -1.81, "parting_C1–N5_Å": 1.48, "bonded": "N to 2 Al and 1 Ti"}, "top": {"eV_against_the_top_on_the_structures_mesh": 0.0, "parting_C1–N5_Å": 2.09, "bonded": "C to 1 Al; N to 2 Al and 1 Ti"}, "after": {"eV_against_the_top_on_the_structures_mesh": -1.85, "parting_C1–N5_Å": 3.23, "bonded": "C to 1 Al; N to 2 Al and 1 Ti"}}, "at_the_top": {"bonds_to_the_slab_Å": {"C1–Al(s)": [2.32], "N5–Al(s)": [1.84, 1.87], "N5–Ti(s)": [1.97]}, "own_bonds_Å": {"C1–H2": 1.1, "C1–H3": 1.09, "C1–H4": 1.1}, "bader_charge_e": -1.93, "bader_charges_e": {"C1": -0.24, "H2": 0.03, "H3": 0.05, "H4": 0.02, "N5": -1.79}, "work_function_eV": {"clean": 4.3, "with_it": 4.11}, "d_band_centre_of_the_bonded_atoms_when_clean_eV": 1.23, "largest_move_of_a_slab_atom_Å": 0.26, "wavenumbers_cm-1": "561i 96 157 225 280 440 540 681 702 1039 1340 1396 2930 3055 3111", "structure_Å": "C1 0.00 0.00 2.21; H2 -0.87 -0.66 2.17; H3 0.87 -0.49 2.64; H4 -0.19 0.98 2.68; N5 1.07 -0.11 0.42; Al(s) -0.47 0.91 0.13; Ti(s) 1.00 -1.35 -1.11; Al(s) 2.55 0.91 0.05"}}, "run_times": ["a search for a fragment's poses with the learned potential PET-MAD (89 atoms): 143 s on 16 vCPUs (AMD EPYC).", "a search for a step's saddles with the learned potential PET-MAD (89 atoms): 781 s on 16 vCPUs (AMD EPYC).", "rev-vdW-DF2 search for a saddle and its ends in our DFT code, with the learned potential PET-MAD choosing the steps (89 atoms): 427 s on 16 vCPUs (AMD EPYC).", "rev-vdW-DF2 relaxation of a slab in our DFT code (84 atoms): 22 s on 16 vCPUs (AMD EPYC).", "rev-vdW-DF2 single point on a slab in our DFT code, with a search for lower electronic states, 3 runs (84 to 89 atoms): 16 to 257 s each on 16 vCPUs (AMD EPYC, Intel Xeon).", "r²SCAN+rVV10 single point on a slab in our DFT code, with a search for lower electronic states, 2 runs (84 to 89 atoms): 87 to 141 s each on 16 vCPUs (AMD EPYC).", "optB88-vdW single point on a slab in our DFT code, with a search for lower electronic states, 2 runs (84 to 89 atoms): 23 to 36 s each on 16 vCPUs (AMD EPYC).", "RPBE single point on a slab in our DFT code, with a search for lower electronic states, 2 runs (84 to 89 atoms): 21 to 29 s each on 16 vCPUs (AMD EPYC).", "searches for saddles and their ends with a learned potential, and not DFT (89 atoms): 39 s on one shared H100.", "rev-vdW-DF2 force constants of an adsorbate by finite differences in our DFT code (89 atoms): 366 s on 16 vCPUs (AMD EPYC)."]}